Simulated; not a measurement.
{"formula": "MgCdGe2As4", "space_group": "I-4", "property": "point defect", "of": {"defect": "interstitial H"}, "method": {"name": "HSE06 supercell at one k-point, with the atoms held where r²SCAN+rVV10 left them after a search in PBEsol, and corrected for its size", "program": "VASP 6.6.1, with our DFT code for the band gap and the permittivities, our DFT code for the step to the valence-band top, and pydefect 0.10.1 for the correction", "known_error": "Hydrogen's levels were 0.09 eV from measured ones on average in eight semiconductors. Any check of this hybrid's levels against measurement, here or in the notes, used r²SCAN's step from the supercell's highest filled level to the valence-band top. None was repeated with the hybrid's own step, which is used here. That step is calculated in our DFT code, and is taken to be the same in VASP."}, "notes": ["Charges from +1 to −1 were calculated, in a supercell of 48 atoms whose images lie 10.9 Å apart. There, at one mean-value k-point, away from Γ, VASP relaxed ten defect structures with PBEsol, and then, with r²SCAN+rVV10, the best at each charge that the defect held. A relaxation stops, often at its first step in the second functional, once it is predicted to gain under 4 meV more in the first or 8 meV in the second, and that gain is counted. One that runs out of steps may have up to 50 meV left. The size correction (after Kumagai and Oba) uses a static permittivity of 13.7 to 13.9 by axis.", "Only its likeliest places were calculated, so a lower one may have been missed. Only the nearest neighbours are listed, so longer bonds may be left out."], "caution": "The crystal's structure or ground state is in some doubt; see the notes after the results.", "values": {"host_band_gap_eV": 1.11, "stable_charges": [1, -1], "transition_levels": [{"charges": "+1/-1", "above_valence_band_eV": 0.99, "below_conduction_band_eV": 0.12}]}, "structure": {"cell": {"a": 5.949, "c": 11.142}, "sites": [["Mg", "2a", 0, 0, 0], ["Cd", "2c", 0, 0.5, 0.25], ["Ge", "2b", 0, 0, 0.5], ["Ge", "2d", 0, 0.5, 0.75], ["As", "8g", 0.2232, 0.2532, 0.6232]], "relaxed_in": "r²SCAN+rVV10", "starting_structure": "a calculated one from the Open Quantum Materials Database"}, "ground_state": {"method": "r²SCAN+rVV10", "program": "our DFT code", "energy_above_hull_meV_per_atom": 6, "magnetic_order": "none"}, "notes_on_the_results": {"notes": ["VASP then ran HSE06 on three of the defect's structures and on the perfect cell, with the atoms held. Those are the states that were stable in r²SCAN or might become so, and the hybrid hasn't tested any other charge. The valence-band top is the perfect cell's highest level, moved by HSE06's own step from its k-point to the true top, and the gap of 1.1 eV is HSE06's by our DFT code. The step from the perfect cell's highest filled level to the valence-band top is 0.38 eV, by two HSE06 runs in our DFT code on r²SCAN+rVV10's structures: the perfect supercell at its one k-point, and the crystal's own cell on a k-mesh. Having only one k-point shifts that level, usually downwards through the exact exchange, and counting the step from it cancels that error.", "As the Fermi level rises through the gap, the defect's charge goes from +1 to −1. (+1/−1) lies 0.99 eV above the valence-band top and 0.12 eV below the conduction-band bottom. It takes more than one electron at once (negative U), and there the charge 0 lies 0.11 eV higher by a hydrogen-like estimate.", "Counting from the valence-band top, the study from r²SCAN+rVV10's energies, in the same gap, has (+1/−1) at 0.88 eV.", "At a charge of +1, it has 1 As at 1.54 Å. At a charge of −1, it has 1 Ge at 1.61 Å, and one Ge atom has moved 0.8 Å towards it.", "The remaining notes are on the crystal's structure and ground state.", "At its size, the gap in r²SCAN+rVV10 is typically 20 to 40% too narrow, by our tests, and can be under half the real one."]}, "run_times": {"this_property": ["Our DFT code, r²SCAN single point, 2 runs (8 atoms): 10 s (4×4×4 k-mesh) and 13 s (200 k-points) on 4 vCPUs.", "Our DFT code, r²SCAN single point with band energies, 3 runs (8 atoms): from 9 s (128 k-points, bands at 3 k-points) to 23 s (128 k-points, bands at 97 k-points) on 4 vCPUs, summing to 45 s.", "Our DFT code, HSE06 single point with band energies (8 atoms, 75 k-points, bands at 2 k-points): 60 s on 16 vCPUs (AMD EPYC).", "Our DFT code, r²SCAN DFPT Γ-point phonons, permittivity and Born charges with their ground state (8 atoms, 200 k-points, further k-points of its own for the field's response): 2.7 min on 16 vCPUs (AMD EPYC).", "pydefect, finite-size charge corrections, 15 runs: 2 to 4 s each on 4 vCPUs, summing to 39 s.", "Our DFT code, HSE06 single point of the perfect supercell for the step to the valence-band top (48 atoms, 1 k-point): 25 s on 16 vCPUs (Intel Xeon).", "Our DFT code, HSE06 single point with band edges for the step to the valence-band top (8 atoms, 125 k-points): 24 s on 16 vCPUs (Intel Xeon).", "Its runs, timed or not, include those on the perfect crystal, and the semilocal search for the defect's structures."]}}